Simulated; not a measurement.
{"formula": "CsTlCO3", "space_group": "C2/m", "property": "band gap", "method": {"name": "HSE06, without phonons or spin–orbit coupling, but for the values that name the coupling", "program": "dft", "known_error": "In our tests on crystals other than halides to which it gave 4 to 6 eV, HSE06 missed 14 measured band gaps by 0.4 eV on average, nearly always too narrow, and 28 edges of absorption by as much, either way."}, "notes": ["HSE06's band edges were sought on its k-mesh, at points where the ground state's bands lie at or near their edges, and where its own levels pointed to a narrower gap. So a place that symmetry doesn't fix is usually taken from those bands, and is only rough.", "The change that spin–orbit coupling makes to the gap is from HSE06 made self-consistent with it.", "Coordinates of k are in the reciprocal axes of the conventional cell."], "structure": {"cell": {"a": 13.872, "b": 5.341, "c": 8.811, "beta": 127.58}, "sites": [["Cs", "4i", 0.0854, 0, 0.2826], ["Tl", "4i", 0.3343, 0, 0.2261], ["C", "4i", 0.3285, 0, 0.8774], ["O", "4i", 0.2912, 0, 0.7055], ["O", "8j", 0.1524, 0.2914, 0.031]], "relaxed_in": "r²SCAN", "starting_structure": "a calculated one, made by putting other elements into a structure from the Materials Project or the Crystallography Open Database and relaxing it with the learned potential PET-OMat"}, "values": {"band_gap_eV": 4.15, "gap_type": "indirect", "valence_top_at": "near k = (0, 0.4, 0)", "conduction_bottom_at": "near k = (0, 0.49, 0)", "least_direct_gap_eV": 4.18, "least_direct_gap_at": "near k = (0, 0.47, 0)", "band_gap_with_spin_orbit_eV": 4.06, "gap_type_with_spin_orbit": "indirect, but nearly direct", "least_direct_gap_with_spin_orbit_eV": 4.09}, "ground_state": {"method": "r²SCAN", "program": "dft", "energy_above_hull_meV_per_atom": 0, "band_gap_eV": 3.5, "band_gap_with_spin_orbit_eV": 3.42, "magnetic_order": "none"}, "notes_on_the_results": {"notes": ["At their nearest, the two edges' k-points lie 0.10 Å⁻¹ apart."]}, "run_times": {"this_property": ["HSE06 single point with band energies, 2 runs (12 atoms): 6 s (18 k-points, bands at 4 k-points) and 24 s (30 k-points, bands at 9 k-points) on 16 vCPUs.", "HSE06+SOC single point with band energies (12 atoms, 18 k-points, bands at 4 k-points): 88 s on 16 vCPUs (Intel Xeon).", "Together these used 31 vCPU-minutes."]}}